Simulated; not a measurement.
{"formula": "CsLiFeS2", "space_group": "Cmme", "property": "relaxed structure and formation energy", "method": {"name": "r²SCAN", "program": "dft", "known_error": "On compounds other than oxides and halides in our tests, it missed measured formation enthalpies by 0.06 eV per atom and volumes by 1.6% on average. Its competing phases and elements may have used any of our builds. Put on one zero, their energies agreed within 0.13 meV per atom in nine of ten, but about one magnetic run in fifty ended in another state."}, "notes": ["A learned potential took the relaxation's first steps, and DFT finished it. No distortion of lower symmetry was looked for, except any that an order of spins or orbitals brings, so the crystal may be unstable against one.", "The hull is built from a list of measured and predicted phases of these elements, in the same method. Most of those were relaxed by a learned potential and then loosely by DFT, which in a few left the potential's cell as it was.", "In our tests the cohesive energies of 22 transition metals missed by 0.4 eV per atom on average, and a compound carries its elements' errors in proportion.", "Our list of phases has no other structure of this formula, so none was compared.", "Its gap is called direct or indirect in the zone of the magnetic cell, which is twice as large as the crystal's primitive cell and folds its bands.", "r²SCAN can choose the wrong magnetic order, or give one to a crystal that really has none."], "caution": "Some of these results are doubtful; see the notes after them.", "structure": {"cell": {"a": 5.654, "b": 14.117, "c": 5.853}, "sites": [["Cs", "4g", 0, 0.25, 0.2461], ["Li", "4a", 0.25, 0, 0], ["Fe", "4b", 0.25, 0, 0.5], ["S", "8m", 0, 0.0907, 0.7343]], "relaxed_in": "r²SCAN", "before_relaxation": {"source": "a calculated one from the Open Quantum Materials Database", "space_group": "Cmme", "cell": {"a": 5.669, "b": 14.011, "c": 5.852}, "sites": [["Cs", "4g", 0, 0.25, 0.2492], ["Li", "4a", 0.25, 0, 0], ["Fe", "4b", 0.25, 0, 0.5], ["S", "8m", 0, 0.091, 0.734]]}}, "values": {"formation_energy_eV_per_atom": -1.214, "energy_above_hull_meV_per_atom": 0, "cohesive_energy_eV_per_atom": 3.78, "band_gap_eV": 1.15, "gap_is_direct": false, "least_direct_gap_eV": 1.22, "density_g_per_cm3": 3.69, "volume_Å3_per_atom": 23.36, "magnetic_order": "antiferromagnetic", "kind_of_order_is_decided_in_this_method": true, "net_moment_μB_per_formula_unit": 0.0, "dimensions_of_bonding": 3, "is_polar": false, "nearest_neighbours_Å": {"Fe–S": 2.35, "Li–S": 2.46, "Cs–S": 3.61}, "neighbours": {"Cs": "8 S (4 at 3.61, 2 at 3.64 and 2 at 3.75 Å) [CsS₈ cube]", "Li": "4 S at 2.46 Å, 2 Li at 2.83 Å and 2 Fe at 2.93 Å [LiS₄ tetrahedron, angles 102 to 117°]", "Fe": "4 S at 2.35 Å, 2 Fe at 2.83 Å and 2 Li at 2.93 Å [FeS₄ tetrahedron, angles 106 to 114°]", "S": "2 Fe at 2.35 Å, 2 Li at 2.46 Å and 4 Cs (2 at 3.61, 1 at 3.64 and 1 at 3.75 Å)"}, "lowest_mixture_of_other_formulas": [{"formula": "Cs4Li5Fe3S8", "space_group": "P2", "share_of_atoms": 0.8, "formation_energy_eV_per_atom": -1.291, "structure_is_from": "our own calculations"}, {"formula": "CsFeS2", "space_group": "Immm", "share_of_atoms": 0.16, "formation_energy_eV_per_atom": -1.094, "structure_is_from": "the Materials Project"}, {"formula": "Fe", "share_of_atoms": 0.04}], "energy_above_that_mixture_meV_per_atom": -5}, "notes_on_the_results": {"notes": ["Through its 4 S, Li shares edges with 2 Li and 2 Fe, and corners with 4 Fe. Through its 4 S, Fe shares edges with 2 Li and 2 Fe, and corners with 4 Li. That count leaves out Cs.", "The formation energy is relative to bcc Cs, bcc Li, ferromagnetic bcc Fe and orthorhombic S₈.", "The relaxed crystal is itself among the listed phases, one from OQMD.", "Without a U, the gap in r²SCAN of a compound with moments on an open d shell can be several times too narrow."]}, "run_times": {"relaxation_and_ground_state": ["The learned potential PET-OMat, first guess at the structure, which DFT may not use (10 atoms): 9 s on 4 vCPUs (AMD EPYC).", "r²SCAN single point, 13 runs: from 9 s (10 atoms, 36 k-points, light settings) to 33 s (10 atoms, 160 k-points, spin-polarised) on 4 vCPUs (Intel Xeon), summing to 4.2 min.", "r²SCAN single point, 3 runs (20 atoms, spin-polarised): from 5 s (18 k-points, light settings) to 8 s (80 k-points) on 16 vCPUs (AMD EPYC), summing to 19 s.", "r²SCAN relaxation (10 atoms, 48 k-points, spin-polarised, 6 steps): 10 s on 16 vCPUs (AMD EPYC).", "r²SCAN single point with band energies, 2 runs (20 atoms, 80 k-points, spin-polarised): 15 s (bands at 27 k-points) and 46 s (bands at 59 k-points) on 16 vCPUs.", "Together these used 41 vCPU-minutes."]}}